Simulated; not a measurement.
{"formula": "Sr3Fe(CN)3", "space_group": "P-3", "property": "refractive index and optical absorption", "method": {"name": "r²SCAN by independent particles, moved to HSE06's gap, without excitons, local fields, phonons or spin–orbit coupling", "program": "dft", "known_error": "We have no test on magnets, and in our tests on 54 other crystals with direct gaps over 1.2 eV, it missed the refractive index measured below the gap by 3% on average."}, "notes": ["HSE06 can open a false gap in a magnetic chalcogenide, pnictide or intermetallic compound of V, Cr, Fe, Co or Ni that is really a metal, or make a real gap far too wide: in one of our tests three times the measured one.", "The onsets share the error of HSE06's gap. In our tests on 44 magnetic insulators of 3d metals, HSE06 missed the measured gap, mostly an edge of absorption, by 0.7 eV on average, and was usually too wide.", "Coordinates of k are in the reciprocal axes of the conventional cell.", "The remaining notes are on the crystal's structure and ground state.", "r²SCAN can choose the wrong magnetic order, or give one to a crystal that really has none."], "caution": "Some of these results are doubtful; see the notes after them.", "structure": {"cell": {"a": 8.737, "c": 5.377}, "sites": [["Sr", "6g", 0.0603, 0.3644, 0.2469], ["Fe", "2d", "1/3", "2/3", 0.7213], ["C", "6g", 0.1472, 0.4526, 0.7444], ["N", "6g", 0.0229, 0.2979, 0.7539]], "relaxed_in": "r²SCAN", "starting_structure": "a guess, made by putting other elements into another crystal's structure, and relaxing or resizing it with learned potentials"}, "values": {"refractive_index_at_long_wavelengths": 2.53, "electronic_permittivity": 6.46, "refractive_index_at_589_nm": 2.68, "refractive_index_at_589_nm_by_polarisation": {"across c": 3.03, "along c": 1.98}, "birefringence_at_long_wavelengths": 0.431, "birefringence_at_589_nm": 1.051, "abbe_number": null, "onset_of_direct_absorption_at_1_per_μm_eV": 1.34, "onset_above_band_gap_eV": 0.47, "onset_of_direct_absorption_at_10_per_μm_eV": 1.37, "direct_absorption_at_589_nm_per_μm": 2.7, "efficiency_of_an_ideal_solar_cell_0.5_μm_thick_by_direct_absorption_percent": 17.7}, "ground_state": {"method": "r²SCAN", "program": "dft", "energy_above_hull_meV_per_atom": 0, "magnetic_order": "ferromagnetic", "kind_of_order_is_decided_in_this_method": false}, "notes_on_the_results": {"notes": ["Every transition is moved up by 0.75 eV, which makes the least direct gap 1.34 eV, as in HSE06. The band gap in HSE06 is 0.87 eV, and without phonons nothing is absorbed between the two.", "The transition across r²SCAN's least direct gap, at a point near k = (0.39, −0.25, 0.11), is weak: its Kane energy 2|p|²/m is 0.02 eV, as a mean over polarisations (0.00 across c and 0.07 along c). The first transition at that point whose mean Kane energy is 1 eV or more lies 1.80 eV higher. But absorption is strong just above that gap, so the transition across the least direct gap doesn't describe the edge.", "Up to 8 eV, the mean ε₂, smoothed by 0.1 eV, has peaks of 3.1 at 1.4 eV, 1.1 at 2.3 eV, 9.9 at 3.9 eV and 2.4 at 6.1 eV.", "Light of 589 nm lies above the direct gap, so the index there is the real part of a complex one, which we haven't tested and which can change fast with the wavelength. The mean index rises by 0.2965 from 656 to 486 nm, for an Abbe number of 5.7, which doesn't count, since the crystal absorbs at or near those wavelengths.", "The mean indices, the absorption, its onsets and the efficiency are from n and k averaged over the three principal polarisations, whose permittivities are the eigenvalues of the complex tensor. The electronic permittivity is the mean of those eigenvalues in the static limit, and so needn't be the mean index squared. At 589 nm the three polarisations have indices of 1.98, 3.03 and 3.03, and coefficients 4πk/λ of 1.2, 3.5 and 3.5 per μm. Where the polarisations differ much, a real film or powder can be far from their mean, depending on its grains' size and orientation.", "Sunlight (AM1.5G) offers 52.1 mA/cm² above the band gap of 0.87 eV, of which a film 500 nm thick on a mirror, with no reflection at its front, absorbs 33.8 by direct transitions. With only the radiative loss of a perfect absorber with that gap, a film's efficiency would be 17.7%. With so indirect a gap a real film also absorbs with a phonon's help, as silicon does, and could be far more efficient. That is as uncertain as the absorption near the edge.", "The shift exceeds the gap that it corrects, so the strength of the absorption near the edge is uncertain. Where that absorption is strong, the index is uncertain too, even at long wavelengths. In a magnet one shift for all transitions is crude, and those within an ion's own shell, which colour many such crystals, are missing.", "The remaining notes are on the crystal's structure and ground state.", "The crystal's relaxation began in space group P6_3/m with 20 atoms in the primitive cell, and didn't keep that symmetry.", "The magnetic order is undecided, since the lowest states are too close to rank with confidence.", "Calculated moments can open a gap as narrow as this crystal's in one that is really a metal, as r²SCAN's do in TaSe₂, though a real gap may also be wider."]}, "run_times": {"this_property": ["HSE06 single point with band energies (20 atoms, 24 k-points, bands at 3 k-points, spin-polarised): 2.9 min on 16 vCPUs (Intel Xeon).", "PBEsol+U single point (20 atoms, 9 k-points, spin-polarised): 10 s on 4 vCPUs (Intel Xeon).", "PBEsol+U single point (20 atoms, 9 k-points, spin-polarised): 10 s on 16 vCPUs (Intel Xeon).", "HSE06 single point (20 atoms, 24 k-points, spin-polarised): 3.0 min on 16 vCPUs (Intel Xeon).", "PBEsol+U search for the lowest filling of the orbitals (20 atoms, 9 k-points, spin-polarised, light settings): 24 s on 4 vCPUs (Intel Xeon).", "HSE06 single point with band energies (20 atoms, 24 k-points, bands at 3 k-points, spin-polarised): 3.8 min on 16 vCPUs (Intel Xeon).", "r²SCAN single point with independent-particle optics, 2 runs (20 atoms, 243 k-points, spin-polarised): 8.3 min (1 k-point for the optics, 68 empty bands) and 48 min (111 empty bands, k·p interpolation between the k-points) on 4 vCPUs (Intel Xeon).", "Together these used 6.4 vCPU-hours."]}}